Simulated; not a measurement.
{"formula": "FeGaAl", "space_group": "I4mm", "property": "magnetic ordering temperature, exchange couplings and magnons", "method": {"name": "r²SCAN linear response, with a classical Monte Carlo", "program": "The DFT code and UppASD 6.0.2"}, "notes": ["The spins are turned slightly, with all the electrons free to relax, and the energy is mapped on E = −Σ J e·e over pairs of unit vectors, so a positive J favours parallel spins.", "The model leaves out anisotropy, which can hold a collinear order against a small gain.", "The Curie–Weiss temperature is much rougher than an ordering temperature, and can have the wrong sign where couplings compete.", "A coupling's neighbours are the number of such pairs that an atom of its first site has, on average.", "The remaining notes are on the crystal's structure and ground state.", "r²SCAN puts the magnetic metals Cr, Fe and Co too low in energy beside many of their compounds, so one that has been made can seem unstable, most of all where that element is among its competing phases.", "r²SCAN can give a metal moments that are too large, or that the real one lacks, and can choose the wrong order."], "caution": "Some of these results are doubtful; see the notes after them.", "values": {"neel_temperature_K": 370, "mean_field_temperature_K": 855, "curie_weiss_temperature_K": -1810, "model_keeps_the_order": false, "magnon_bandwidth_meV": null, "mean_spins_with_what_they_induce_μB": {"Fe": 0.85}, "chief_couplings": [{"pair": "Fe–Fe", "distance_Å": 3.07, "neighbours": 4, "spins": "opposed", "J_meV": -66.2}, {"pair": "Fe–Fe", "distance_Å": 4.34, "neighbours": 4, "spins": "parallel", "J_meV": -15.3}, {"pair": "Fe–Fe", "distance_Å": 4.66, "neighbours": 8, "spins": "half opposed", "J_meV": -5.5}, {"pair": "Fe–Fe", "distance_Å": 6.14, "neighbours": 4, "spins": "parallel", "J_meV": -2.2}, {"pair": "Fe–Fe", "distance_Å": 6.36, "neighbours": 16, "spins": "half opposed", "J_meV": -1.9}, {"pair": "Fe–Fe", "distance_Å": 6.86, "neighbours": 8, "spins": "opposed", "J_meV": -3.0}]}, "structure": {"cell": {"a": 3.069, "c": 8.237}, "sites": [["Fe", "2a", 0, 0, 0], ["Ga", "2a", 0, 0, 0.3421], ["Al", "2a", 0, 0, 0.6576]], "relaxed_in": "r²SCAN", "starting_structure": "a calculated one from the Alexandria database"}, "ground_state": {"method": "r²SCAN", "program": "dft", "energy_above_hull_meV_per_atom": 68, "magnetic_order": "antiferromagnetic"}, "notes_on_the_results": {"notes": ["With all its spins parallel, the crystal lies 140 meV per spin above this order in r²SCAN, which is far less than in the model. So its spins don't follow the model, and none of these values can be relied on.", "In this calculation it is a metal.", "All of one atom's couplings add up to: Fe +224 meV. In such a sum each counts as positive where it favours this order. The model fades them out between 12 and 24 Å, and each sum is of the faded ones, though the chief couplings are given whole. In the model, parallel spins lie 344 meV per spin above this order, with the structure held.", "Cooling periodic samples in UppASD finds nothing that counts as another order, but minimising the model's energy in our own scripts finds a coplanar state, such as a spiral, 0.12 meV per spin below this order. That gain is 0.1% of that state's energy. In that state the Fe–Fe pairs at 4.66 Å that are opposed in this order have a mean cosine of −0.37, and the Fe–Fe pairs at 4.66 Å that are parallel in this order have a mean cosine of +0.37.", "In a classical Monte Carlo (UppASD) a sample that wasn't shaped for the lower state orders at 370 K, against 855 K in mean field. That state isn't the collinear order that was calculated, but is nearly level with it and has no net moment either, so those temperatures are taken for the crystal's. In one direction its order has next to no stiffness, since its layers or chains are hardly coupled or since couplings cancel, and a lone layer or chain of such spins never quite orders. So the Monte Carlo's figure is only an estimate: the temperature at which the order spreads across the finite sample that was simulated, or across one of its layers. Whether and where the real crystal orders would depend on its anisotropy and on quantum fluctuations, which are left out. Couplings that oppose this order cancel 36% of those that favour it. The Monte Carlo's figure is sensitive to errors in that share.", "The response is on a k-mesh of 1,296 points, with a smearing of 0.1 eV.", "Moments this small change their size as they turn, which the model leaves out, so the temperatures may be wrong by a factor of two or more.", "A metal's distant couplings converge slowly. In our test on 142 metals of up to 16 atoms, by the force theorem, a k-mesh 1.5 times as fine, with the couplings faded out by 36 Å, changed the mean-field temperature by a median 1%. It changed those stiffnesses and magnon speeds that we would give as values by a median 3%, and one in ten by over 14%, and it reversed the order's stability against small turns in 9 of the metals.", "The remaining notes are on the crystal's structure and ground state.", "In its magnetic order, a distortion strains the crystal by up to 0.3%, which is averaged out in the structure that is given."]}, "run_times": {"this_property": ["r²SCAN single point (6 atoms, 200 k-points, spin-polarised, light settings): 8 s on 4 vCPUs (AMD EPYC).", "r²SCAN single point with exchange couplings (6 atoms, 1,296 k-points, spin-polarised): 6.0 min on 8 vCPUs (Intel Xeon).", "UppASD, classical Heisenberg Monte Carlo temperature scan with the model's ground state and spin waves (2 spins and 1,520 couplings per cell, supercells of some thousands of spins): 19 min on 4 vCPUs (Intel Xeon).", "Together these used 2.1 vCPU-hours."]}}